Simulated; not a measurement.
{"formula": "SrLaTa2O3N3", "space_group": "P1", "property": "Seebeck coefficient against doping and temperature", "of": {"carriers": "holes"}, "method": {"name": "Boltzmann equation at a constant relaxation time, on HSE06's bands with spin–orbit coupling, as our own script fitted them to its levels and r²SCAN's", "program": "The DFT code and BoltzTraP2 26.3.1", "known_error": "In our only tests with gaps over 1 eV in r²SCAN, on three oxides and TiCoSb, whose gaps reach 2.2 eV, it fell short of all 14 measured coefficients, typically by a third. Our checks add no k-points between the lines that a note describes, so a value can occasionally be off by several times what they show, above all where many bands cross near an edge, as in a supercell."}, "notes": ["Each mass is that of one parabolic band with as many holes and the same conductivity or Seebeck coefficient.", "While one sign of carrier conducts, the coefficient depends on how the relaxation time changes with energy, and not on its length. The second set of values has scattering in proportion to the density of states, which in doped crystals missed measurements by more, nearly always falling short, and sometimes had the wrong sign.", "The highest power factor is sought among the dopings of 10¹⁷ to 10²¹ per cm³ that give the coefficient the carriers' own sign, and leave the Fermi level within 0.5 eV of the gap.", "Doping only moves the Fermi level in the static crystal's bands, which is crude at 10²¹ per cm³. Phonon drag and polarons are left out, and whether the crystal can be so doped or so heated isn't calculated.", "The remaining notes are on the crystal's structure and ground state.", "The gap in r²SCAN is typically 20 to 30% too narrow, by our tests."], "caution": "Some of these results are doubtful; see the notes after them.", "values": {"net_doping_per_cm3": [1e+18, 1e+19, 1e+20, 1e+21], "seebeck_coefficient_microvolt_per_K": {"300 K": [617, 419, 224, 66], "600 K": [694, 496, 299, 115], "900 K": [733, 535, 337, 144]}, "seebeck_coefficient_with_scattering_by_density_of_states_microvolt_per_K": {"300 K": [585, 387, 194, 53], "600 K": [663, 464, 269, 96], "900 K": [706, 508, 311, 124]}, "seebeck_coefficient_by_axis_microvolt_per_K": {"best conducting": {"300 K": [612, 414, 219, 63], "600 K": [688, 490, 293, 111], "900 K": [729, 530, 332, 140]}, "second": {"300 K": [631, 432, 237, 74], "600 K": [708, 509, 312, 124], "900 K": [745, 546, 348, 152]}, "third": {"300 K": [null, null, null, null], "600 K": [null, null, null, null], "900 K": [null, null, null, null]}}, "conductivity_over_relaxation_time_1e18_per_ohm_m_s": {"300 K": [0.021, 0.21, 2.1, 20], "600 K": [0.02, 0.2, 2.0, 19], "900 K": [0.019, 0.19, 1.9, 18]}, "conductivity_over_relaxation_time_by_axis_1e18_per_ohm_m_s": {"best conducting": {"300 K": [0.041, 0.41, 4.1, 37], "600 K": [0.038, 0.38, 3.8, 35], "900 K": [0.036, 0.36, 3.5, 33]}, "second": {"300 K": [0.019, 0.19, 2.0, 22], "600 K": [0.021, 0.21, 2.1, 21], "900 K": [0.021, 0.21, 2.1, 21]}, "third": {"300 K": [null, null, null, null], "600 K": [null, null, null, null], "900 K": [null, null, null, null]}}, "undoped_seebeck_coefficient_microvolt_per_K": {"900 K": -415}, "undoped_seebeck_coefficient_with_scattering_by_density_of_states_microvolt_per_K": {"900 K": -930}, "undoped_seebeck_coefficient_by_axis_microvolt_per_K": {"best conducting": {"900 K": -449}, "second": {"900 K": -1161}, "third": {"900 K": 578}}, "undoped_conductivity_over_relaxation_time_1e18_per_ohm_m_s": {"900 K": 3.4e-05}, "undoped_conductivity_over_relaxation_time_by_axis_1e18_per_ohm_m_s": {"best conducting": {"900 K": 5.4e-05}, "second": {"900 K": 2.7e-05}, "third": {"900 K": 2.2e-05}}, "undoped_carriers_of_each_sign_per_cm3": {"900 K": 580000000000000.0}, "fermi_level_below_the_valence_band_top_eV": {"300 K": [-0.12, -0.06, 0.0, 0.13], "600 K": [-0.3, -0.18, -0.05, 0.12], "900 K": [-0.49, -0.31, -0.13, 0.1]}, "conductivity_mass_in_electron_masses": {"300 K": [1.4, 1.4, 1.4, 1.4], "600 K": [1.4, 1.4, 1.4, 1.5], "900 K": [1.5, 1.5, 1.5, 1.6]}, "seebeck_mass_in_electron_masses": {"300 K": [2.6, 2.6, 2.5, 2.3], "600 K": [2.4, 2.4, 2.3, 2.1], "900 K": [2.1, 2.1, 2.1, 1.9]}, "highest_power_factor_over_relaxation_time_1e10_W_per_m_K2_s": {"300 K": 12, "600 K": 27, "900 K": 39}, "doping_at_that_power_factor_per_cm3": {"300 K": 3e+20, "600 K": 5e+20, "900 K": 7e+20}, "seebeck_coefficient_at_that_power_factor_microvolt_per_K": {"300 K": 147, "600 K": 160, "900 K": 172}, "gap_of_these_bands_eV": 2.01}, "structure": {"cell": {"a": 5.646, "b": 5.652, "c": 8.292, "alpha": 89.95, "beta": 89.92, "gamma": 89.09}, "sites": [["Sr", "1a", 0, 0, 0], ["Sr", "1a", 0.5019, 0.5237, 0.4972], ["La", "1a", 0.505, 0.4974, 0.9989], ["La", "1a", 1.0023, 0.0331, 0.5009], ["Ta", "1a", 0.0063, 0.5191, 0.755], ["Ta", "1a", 0.4925, 0, 0.7563], ["Ta", "1a", 0.505, 0.0224, 0.2557], ["Ta", "1a", 0.9945, 0.5061, 0.2555], ["O", "1a", 0.1999, 0.2154, 0.7583], ["O", "1a", 0.214, 0.2238, 0.2126], ["O", "1a", 0.2932, 0.7127, 0.2142], ["O", "1a", 0.7055, 0.2941, 0.7195], ["O", "1a", 0.786, 0.8013, 0.7069], ["O", "1a", 0.7949, 0.8043, 0.2647], ["N", "1a", 0.0307, 0.4905, 0.4858], ["N", "1a", 0.2871, 0.7149, 0.7561], ["N", "1a", 0.4413, 0.0126, 0.4845], ["N", "1a", 0.53, 0.0046, 0.9855], ["N", "1a", 0.7158, 0.2934, 0.2516], ["N", "1a", 0.9438, 0.5239, 0.985]], "relaxed_in": "r²SCAN", "starting_structure": "a calculated one from the Materials Project"}, "ground_state": {"method": "r²SCAN", "program": "dft", "energy_above_hull_meV_per_atom": 44, "magnetic_order": "none"}, "notes_on_the_results": {"notes": ["The bands are r²SCAN's, corrected by a fit to HSE06's own levels at 40 k-points. Near the edges the fit misses a point that is left out of it by about 4 meV, on average.", "The bands have a gap of 2.01 eV, against a gap of 1.37 eV in r²SCAN with spin–orbit coupling. HSE06 places f bands only roughly, so these results would be unreliable if the narrow f bands of La lay near a band edge, which this calculation doesn't tell.", "Within 0.3 eV of their top, the valence bands have maxima at Γ (one valley).", "The sums count the calculated bands' states within 1.2 eV of the band edges, with BoltzTraP2's limit on the Fermi function's argument (fd._FD_XMAX) set to 60. For the second set, our script finds the mean squared velocity at each energy in bins of 0.005 meV, on up to eight randomly shifted k-meshes.", "BoltzTraP2 interpolated the bands from 1,622 k-points that symmetry leaves distinct, and misses further points near the edges by about 1 meV. The crystal's lattice planes lie up to 8.3 Å apart, so each k-point near a band edge was put on a line of 12 across the zone, at right angles to those planes. As a check, the sums were repeated with lines of half as many, and with a Fourier series that is smoother from one line to the next, each time with other random shifts. That changes the given tables of Seebeck coefficients and conductivities by 4% or less, with a coefficient's size taken as at least 86 μV/K and at most 500. Any that it changes by over 5%, or doesn't give, is null, as is an axis's coefficient wherever its conductivity is. So is any mass or power factor that rests on one, or itself changes by over 10%, or whose best doping isn't settled.", "The undoped values hang on the gap, and the coefficient above all on the assumption that electrons and holes have the same relaxation time. At 900 K they hold only for a perfect crystal, since a real one's defects can outnumber so few carriers. At 300 and 600 K so few carriers cross the gap that they aren't given.", "The values without an axis are for grains of all orientations side by side. In so low a symmetry the axes are the conductivity's principal ones, which are found anew at each doping and temperature. It can conduct under 5% as well along the third as it does at best, so the coefficient there is of little use."]}, "run_times": {"this_property": ["r²SCAN+SOC single point with band energies, 11 runs (20 atoms, 36 k-points): from 45 s (bands at 17 k-points) to 2.1 min (bands at 87 k-points) on 16 vCPUs (Intel Xeon), summing to 16 min.", "Gaussian-process model of a hybrid's correction to the bands, 3 runs: 5 to 6 s each on 4 vCPUs (Intel Xeon), summing to 16 s.", "HSE06+SOC single point with band energies, 3 runs (20 atoms, 18 k-points, light settings): from 2.1 min (bands at 9 k-points) to 6.4 min (bands at 12 k-points) on 16 vCPUs, summing to 13 min.", "r²SCAN+SOC single point with band energies, 11 runs (20 atoms, 36 k-points, bands at 93 k-points): 98 s to 13 min each on 16 vCPUs (Intel Xeon), summing to 51 min.", "BoltzTraP2, band interpolation and Boltzmann transport, 3 runs (20 atoms, 20 bands): from 32 s to 53 s (both of those: 1,622 irreducible k-points) on 4 vCPUs (AMD EPYC), summing to 2.1 min.", "BoltzTraP2, band interpolation and search for valleys (20 atoms, 20 bands, 605 irreducible k-points): 10 s on 4 vCPUs (AMD EPYC).", "Together these used 22 vCPU-hours."]}}